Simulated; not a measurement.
{"formula": "Sc3Mo", "space_group": "Pnma", "property": "orbital make-up of the electronic states", "method": {"name": "r²SCAN, with Löwdin's projections of the states", "program": "our DFT code", "known_error": "In our tests on 61 crystals, our DFT code and VASP agreed within 0.05 eV on a centre and 1 point on a share nine times in ten, but another choice of orbitals often changes a share by 10 to 60% of itself, and typically moves a centre by 0.1 eV, or by 0.3 for an early metal's d and 0.7 for a metal's p."}, "notes": ["Our DFT code projects the states on free atoms' orbitals, made orthogonal by Löwdin's method, and our own script averages over energy, so counts and shares are approximate.", "A shell's centre is the mean energy of the middle 80% of its filled states, over all its element's atoms, and its marks are the means around their 10% and 90% points. Its count includes its share of the bonds, so a formally empty shell has one too.", "Energies are from the Fermi level, and states are counted down to −17 eV. A shell may have gaps between its marks, so its centre is a mean and needn't be a level. Weight in a distant band can pull a mark far out, and the centre too.", "Densities of states are of both spins, and are converged to about 5%, except beside narrow peaks and in dips. Those at the Fermi level are averaged over about 0.1 eV, so beside a steep edge they take in its tail.", "The rest of the states lies in shells that aren't named, such as most elements' outer s, or in no orbital, as between the atoms. Most metals' empty p shells aren't projected on, so their neighbours' counts and shares take in part of that weight.", "The d shell of Sc is wide enough to take in part of the neighbours' states, so its weight in the filled states and at the Fermi level can be too high."], "values": {"filled_shells": {"Sc 3d": {"electrons_per_atom": 1.8, "centre_eV": -1.36, "lower_mark_eV": -2.4, "upper_mark_eV": -0.4}, "Mo 4d": {"electrons_per_atom": 5.9, "centre_eV": -1.37, "lower_mark_eV": -2.3, "upper_mark_eV": -0.6}}, "states_at_the_fermi_level_per_eV_per_atom": 0.68, "mean_states_per_eV_per_atom_in_ranges_from_the_fermi_level": {"−1.5 to 0 eV": 1.26, "−0.3 to 0 eV": 0.69, "0 to 0.3 eV": 0.77, "0 to 1.5 eV": 1.24}, "shares_at_the_fermi_level_percent": {"Sc 3d": 63, "Mo 4d": 18, "the rest": 19}, "states_at_the_fermi_level_per_eV_per_atom_of_its_element": {"Sc 3d": 0.57, "Mo 4d": 0.49}}, "structure": {"cell": {"a": 7.523, "b": 8.535, "c": 5.517}, "sites": [["Sc", "4c", 0.0326, 0.25, 0.1062], ["Sc", "8d", 0.1742, 0.066, 0.6125], ["Mo", "4c", 0.373, 0.25, 0.9313]], "relaxed_in": "r²SCAN", "starting_structure": "a calculated one from the Alexandria database"}, "ground_state": {"method": "r²SCAN", "program": "our DFT code", "energy_above_hull_meV_per_atom": 122, "magnetic_order": "none"}, "notes_on_the_results": {"notes": ["Within 1.5 eV of the Fermi level the density of states, per eV and atom and averaged over about 0.1 eV, is highest (1.94) at −1.15 eV. It stays above half of that from −1.73 to −0.53 eV, which reaches beyond those 1.5 eV. Within 1.5 eV of the Fermi level it is lowest (0.61) at −0.35 eV."]}, "run_times": {"this_property": ["Our DFT code, r²SCAN single point with density of states (16 atoms, 140 k-points, 864-point k-mesh for the density of states): 52 s on 16 vCPUs (Intel Xeon)."]}}